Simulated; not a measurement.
{"formula": "Y3Pd4", "space_group": "R-3", "property": "electric field gradients and quadrupole couplings", "method": {"name": "r²SCAN", "program": "our DFT code", "known_error": "In our tests on 74 crystals, 83 quadrupole couplings of various elements lay typically 10% from the measured ones, and within 25% four times in five, though small ones can be far off."}, "notes": ["The gradients are for atoms at rest. Vzz is the tensor's principal value of largest size. A coupling is the size of eQVzz/h, for the isotope's tabulated quadrupole moment Q (Stone, IAEA, INDC(NDS)-0833, 2021). A site's number counts its element's sites in the structure's order."], "caution": "Some of these results are doubtful; see the notes after them.", "values": {"sites": {"Y": {"Vzz_1e21_V_per_m2": -2.8, "asymmetry": 0.17}, "Pd1": {"Vzz_1e21_V_per_m2": -13.8, "asymmetry": 0.0, "Vzz_axis": "along c (towards a neighbouring Pd)", "isotope": "105Pd", "quadrupole_coupling_size_MHz": 221, "highest_NQR_line_MHz": 66.2}, "Pd2": {"Vzz_1e21_V_per_m2": -11.5, "asymmetry": 0.0, "Vzz_axis": "along c (towards a neighbouring Pd)", "isotope": "105Pd", "quadrupole_coupling_size_MHz": 183, "highest_NQR_line_MHz": 55.0}, "Pd3": {"Vzz_1e21_V_per_m2": 6.03, "asymmetry": 0.73, "Vzz_axis": "at 19° to its shortest bond (to Y)", "isotope": "105Pd", "quadrupole_coupling_size_MHz": 96.2, "highest_NQR_line_MHz": 26.6}}}, "structure": {"cell": {"a": 13.205, "c": 5.725}, "sites": [["Y", "18f", 0.0406, 0.21, 0.2368], ["Pd", "3a", 0, 0, 0], ["Pd", "3b", 0, 0, 0.5], ["Pd", "18f", 0.0523, 0.2707, 0.7216]], "relaxed_in": "r²SCAN", "starting_structure": "a calculated one from the Materials Project"}, "ground_state": {"method": "r²SCAN", "program": "our DFT code", "energy_above_hull_meV_per_atom": 0, "magnetic_order": "none"}, "notes_on_the_results": {"notes": ["By Löwdin's projections, Pd1's d orbitals hold 9.33 electrons, and dxy + dx²−y² − (dxz + dyz)/2 − dz² is +0.01, with z along the axis of Vzz; Pd2's d orbitals hold 9.36 electrons, and dxy + dx²−y² − (dxz + dyz)/2 − dz² is +0.04, with z along the axis of Vzz; Pd3's d orbitals hold 9.36 electrons, and dxy + dx²−y² − (dxz + dyz)/2 − dz² is +0.01, with z along the axis of Vzz. These counts move charge from anions to cations, so they compare only between sites with like neighbours, and to about 0.03 electron. A positive imbalance makes Vzz more positive, but uneven p orbitals, which aren't counted, often outweigh it.", "The gradient at Pd1, Pd2 and Pd3 is what is left of large parts that cancel. In our repeats of gradients over 0.3 × 10²¹ V/m² that passed our other checks, our DFT code's and VASP's sizes differed by over a quarter at 3 of 36 sites of Pd and 12 of 55 of Pt.", "At Y, a coarser mesh of k-points may change the gradient by up to a quarter, or by 0.04 × 10²¹ V/m² where it is small."]}, "run_times": {"this_property": ["Our DFT code, r²SCAN single point with electric field gradients, 2 runs (14 atoms): 14 s (320 k-points) and 25 s (864 k-points) on 16 vCPUs (AMD EPYC).", "Our DFT code, r²SCAN single point (14 atoms, 320 k-points): 17 s on 16 vCPUs (AMD EPYC).", "Together these used 15 vCPU-minutes."]}}